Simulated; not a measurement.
{"formula": "TiV2Pd", "space_group": "Ama2", "property": "a calculation that gave no result", "of": {"calculation": "magnetocrystalline anisotropy", "settings": {"functional": "r2SCAN", "self-consistent": false}}, "method": {"name": "magnetocrystalline anisotropy, for the crystal as relaxed in r²SCAN", "program": "dft"}, "notes": ["The remaining notes are on the crystal's structure and ground state.", "r²SCAN can give a metal moments that are too large, or that the real one lacks, and can choose the wrong order."], "caution": "The crystal's structure or ground state is in some doubt; see the notes after the results.", "structure": {"cell": {"a": 4.849, "b": 6.965, "c": 6.936}, "sites": [["Ti", "4b", 0.25, 0.1292, 0], ["V", "4a", 0, 0, 0.382], ["V", "4b", 0.25, 0.3802, 0.2486], ["Pd", "4b", 0.25, 0.2541, 0.6262]], "relaxed_in": "r²SCAN", "starting_structure": "a calculated one from the Open Quantum Materials Database"}, "ground_state": {"method": "r²SCAN", "program": "dft", "energy_above_hull_meV_per_atom": 53, "magnetic_order": "ferrimagnetic"}, "notes_on_the_results": {"notes": ["The anisotropy is not settled, since the spins' response to spin–orbit coupling comes out unstable. An unstable response may be the method's fault, or the calculated collinear order may be no minimum.", "The remaining notes are on the crystal's structure and ground state.", "In its magnetic order, a distortion shifts atoms by up to 0.02 Å, which is averaged out in the structure that is given."]}, "run_times": {"this_calculation": ["r²SCAN single point with force-theorem magnetic anisotropy, stopped by an error, 3 runs (16 atoms, 192 k-points, spin-polarised): 3.4 to 9.8 min each on 16 vCPUs (AMD EPYC), summing to 17 min."]}}